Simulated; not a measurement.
{"formula": "DyAl3Cl12", "space_group": "P3_112", "property": "point defect", "of": {"defect": "interstitial Cl"}, "method": {"name": "HSE06 supercell at one k-point, with the atoms held where r²SCAN+rVV10 left them after a search in PBEsol, and corrected for its size", "program": "VASP 6.6.1, with our DFT code for the band gap and the permittivities, and pydefect 0.10.1 for the correction"}, "notes": ["Only its likeliest places were calculated, so a lower one may have been missed. Only the nearest neighbours are listed, so longer bonds may be left out.", "The remaining notes are on the crystal's structure and ground state.", "Dy is calculated as trivalent, with its 4f electrons held in the core, so their moment and levels are left out. Its PAW file is pslibrary's, regenerated with an added f projector that was set by agreement with VASP.", "The gap in r²SCAN+rVV10 is usually too narrow, but the 4f levels that are left out, above all Pr's and Tb's, can really lie inside a wide gap, and make the real one narrower still."], "caution": "Some of these results are doubtful; see the notes after them.", "structure": {"cell": {"a": 10.331, "c": 15.305}, "sites": [["Dy", "3a", 0.1689, 0.8311, "1/3"], ["Al", "3b", 0.9286, 0.0714, "5/6"], ["Al", "6c", 0.0305, 0.4434, 0.2653], ["Cl", "6c", 0.0092, 0.1754, 0.5147], ["Cl", "6c", 0.0208, 0.4775, 0.6087], ["Cl", "6c", 0.1589, 0.3401, 0.2846], ["Cl", "6c", 0.1616, 0.5028, 0.8041], ["Cl", "6c", 0.2796, 0.1297, 0.3849], ["Cl", "6c", 0.5007, 0.1808, 0.8753]], "relaxed_in": "r²SCAN+rVV10", "starting_structure": "a measured one from the Crystallography Open Database"}, "values": {"host_band_gap_eV": 5.7, "stable_charges": [1, -1], "transition_levels": [{"charges": "+1/-1", "above_valence_band_eV": 1.42, "below_conduction_band_eV": 4.28}]}, "ground_state": {"method": "r²SCAN+rVV10", "program": "our DFT code", "energy_above_hull_meV_per_atom": 39, "magnetic_order_without_4f_moments": "none"}, "notes_on_the_results": {"notes": ["Charges from +1 to −1 were calculated, in a supercell of 48 atoms whose images lie 10.3 Å apart. There, at one mean-value k-point, away from Γ, VASP relaxed nine defect structures with PBEsol, and then, with r²SCAN+rVV10, the best at each charge that the defect held. A relaxation stops, often at its first step in the second functional, once it is predicted to gain under 4 meV more in the first or 8 meV in the second, and that gain is counted. One that runs out of steps may have up to 50 meV left. The size correction (after Kumagai and Oba) uses a static permittivity taken as 3.9. In our DFT code's perturbation theory with r²SCAN a polar vibration is too near zero in frequency to fix the permittivity, and that vibration is taken as real and very soft.", "VASP then ran HSE06 on three of the defect's structures and on the perfect cell, with the atoms held. Those are the states that were stable in r²SCAN or might become so, and the hybrid hasn't tested any other charge. The valence-band top is the perfect cell's highest level, moved by r²SCAN's step from its k-point to the true top, and the gap of 5.7 eV is HSE06's by our DFT code. The 4f electrons of Dy are held in the core, so any band edge, level or trapping that they would bring is left out.", "As the Fermi level rises through the gap, the defect's charge goes from +1 to −1. (+1/−1) lies 1.42 eV above the valence-band top and 4.28 eV below the conduction-band bottom. It takes more than one electron at once (negative U), and there the charge 0 lies 0.15 eV higher.", "Counting from the valence-band top, the study from r²SCAN+rVV10's energies, in the same gap, has (+1/0) at 1.37 eV; (0/−1) at 1.41 eV.", "At a charge of −1, it has 2 Al at 2.41 to 2.65 Å and 1 Dy at 3.01 Å. At a charge of +1, it has 2 Cl at 2.29 Å.", "HSE06 often makes so wide a gap too narrow, by a few tenths of an eV or, in the widest, by over 2 eV, so levels may lie further from one edge or both than is given, and one just inside the true gap may be missed.", "The remaining notes are on the crystal's structure and ground state.", "Its volume ends 5% smaller than in the measured structure from which it began. The calculation leaves out thermal and zero-point expansion."], "on_the_method": {"known_error": "This sort of defect wasn't checked systematically, but donors' levels deeper than 0.1 eV were 0.3 eV from measured ones on average, and anion vacancies' 0.5 eV."}}, "run_times": {"this_property": ["Our DFT code, r²SCAN single point (48 atoms, 12 k-points): 48 s on 4 vCPUs (AMD EPYC).", "Our DFT code, r²SCAN single point (48 atoms, 48 k-points): 26 s on 16 vCPUs (AMD EPYC).", "Our DFT code, r²SCAN single point with band energies, 3 runs (48 atoms): from 18 s (12 k-points, bands at 3 k-points) to 33 s (12 k-points, bands at 18 k-points) on 16 vCPUs (AMD EPYC), summing to 70 s.", "Our DFT code, HSE06 single point (48 atoms, 3 k-points): 2.0 min on 32 vCPUs (AMD EPYC).", "Our DFT code, r²SCAN DFPT Γ-point phonons, permittivity and Born charges with their ground state (48 atoms, 12 k-points): 90 min on 16 vCPUs (AMD EPYC).", "pydefect, finite-size charge corrections, 11 runs: 2 to 3 s each on 4 vCPUs (AMD EPYC), summing to 25 s.", "Its runs, timed or not, include those on the perfect crystal, and the semilocal search for the defect's structures."]}}